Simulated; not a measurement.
{"material": "amorphous Si₀.₈Ta₀.₂O₂.₁ on InAs", "family": "amorphous insulators on silicon, germanium and other cubic channels", "design": {"channel": "InAs", "host": "Si", "guest": "Ta", "share": 0.2, "nitrogen": 0}, "what": "one periodic stack of amorphous Si₀.₈Ta₀.₂O₂.₁ and InAs(001), with two interfaces", "formula": "In48Ta10As40O117Si40", "method": "A stack is periodic, with two abrupt interfaces on InAs(001), and has no native oxide, interlayer, hydrogen or fixed charge. Both of the channel's faces end in In. The insulator has just enough extra anions to take the electrons of the faces' cut bonds. The insulator was melted and quenched between the faces by the learned potential PET-MAD, with every mass set to 25 u, under restraints that keep the channel whole, its back bonds free of anions, the anions apart and the film unpolarised. Then r²SCAN relaxed it for up to about eight steps at one k-point, with the channel's inner planes held, and lined up the two sides by the potentials at their atoms. The insulator's edges are medians over 6 cells of the glass alone, which PET-MAD quenched and r²SCAN relaxed. They are from PBE0 with 1/ε∞ of exact exchange, in one snapshot of PET-MAD's zero-point and 300 K vibrations. The channel's edges are HSE06's at r²SCAN's lattice, with the valence edge raised as spin–orbit coupling raises r²SCAN's. The code is our DFT code, but for the channel's lattice and spin–orbit shift and the glass's ε∞, which are VASP's.", "check_against_measurements": {"summary": "This method failed its check, against internal photoemission from one group on 12 channels and photoemission from seven groups on silicon. Between channels, a change in the insulator's conduction edge over the channel's valence edge was 0.68 eV off (root mean square), where 0.5 was allowed and predicting no change gives 0.70. A change of insulator was 0.69 eV off for electrons, against 0.64, and 0.87 for holes, against 0.92. Without silica, both were about twice as far off as predicting no change. Against internal photoemission, the conduction edges of insulators other than silica lay 0.5 eV too low on silicon, on average, and 0.5 eV too high on germanium. Barriers for holes were 0.7 eV too high on average, and Al₂O₃'s and HfO₂'s on silicon 0.9 to 2.3 eV too high. Nine of the alloy channels weren't compared, SiGe among them. The channel's gap, which the barrier for electrons subtracts, is unchecked, as are the density, the permittivity and the bonds.", "properties": {}}, "caveats": ["The potential feels no long-range field, and it sets where the ions near the interface end up, and so the interface's dipole. Melting eight pairs again in r²SCAN moved their mean barriers by up to 0.7 eV, and the standard errors leave that out.", "A stack has a gap if r²SCAN gives it over 0.3 eV at its one k-point. The others are averaged in, and the mean is unsound if they are the majority.", "By our own rule, a cell is partly crystallised if its cations' strongest Bragg peak is over half a perfect crystal's. Glassy ones have 0.15 to 0.4 of it, and some lie between.", "The hybrid's gaps of these glasses can miss those of real films by about 2 eV either way. Silica's is 9.9 eV against a measured 8.9 (Afanas'ev and Stesmans, 2000)."], "this_stack": {"electron_barrier_ev": 4.195, "hole_barrier_ev": 3.811, "r2scan_gap_at_one_k_point_ev": 1.32}, "mean_of_all_stacks": {"electron_barrier_ev": 4.225, "hole_barrier_ev": 3.783, "percent_with_a_gap": 100.0}, "partly_crystallised": false, "strongest_bragg_peak_of_the_cations": 0.163, "mean_atom_of_the_channel_faces": {"bonds_to_insulator_anions": 2.5, "bonds_to_insulator_cations": 0.375, "bonds_along_the_face": 0.0, "share_with_under_four_bonds": 0.0}, "largest_force_left_ev_angstrom": 0.244, "quench_ps": 13.8, "structure_from_learned_potential": {"lattice_angstrom": [[12.219, 0.0, 0.0], [0.0, 12.219, 0.0], [0.0, 0.0, 33.057]], "sites_fractional": [["In", 0.9973, 0.9809, 0.4537], ["In", 0.2175, 0.2107, 0.4504], ["In", 0.0403, 0.5286, 0.4679], ["In", 0.2556, 0.7621, 0.4659], ["In", 0.5403, 0.0242, 0.4598], ["In", 0.8066, 0.2997, 0.4656], ["In", 0.5049, 0.5304, 0.4678], ["In", 0.7863, 0.7596, 0.4528], ["As", 0.1217, 0.3776, 0.4158], ["As", 0.3821, 0.1169, 0.4149], ["As", 0.1422, 0.8766, 0.4114], ["As", 0.368, 0.6281, 0.4187], ["As", 0.6378, 0.3971, 0.4237], ["As", 0.8772, 0.1325, 0.4177], ["As", 0.635, 0.8746, 0.4155], ["As", 0.8984, 0.6178, 0.4127], ["In", 0.9993, 0.2504, 0.3687], ["In", 0.2572, 0.005, 0.3665], ["In", 0.0078, 0.7546, 0.3683], ["In", 0.2501, 0.499, 0.3693], ["In", 0.5108, 0.2598, 0.3749], ["In", 0.7529, 0.0074, 0.3693], ["In", 0.4995, 0.7505, 0.3708], ["In", 0.7548, 0.5073, 0.37], ["As", 0.125, 0.125, 0.3234], ["As", 0.375, 0.375, 0.3234], ["As", 0.125, 0.625, 0.3234], ["As", 0.375, 0.875, 0.3234], ["As", 0.625, 0.125, 0.3234], ["As", 0.875, 0.375, 0.3234], ["As", 0.625, 0.625, 0.3234], ["As", 0.875, 0.875, 0.3234], ["In", 0.0, 0.0, 0.2772], ["In", 0.25, 0.25, 0.2772], ["In", 0.0, 0.5, 0.2772], ["In", 0.25, 0.75, 0.2772], ["In", 0.5, 0.0, 0.2772], ["In", 0.75, 0.25, 0.2772], ["In", 0.5, 0.5, 0.2772], ["In", 0.75, 0.75, 0.2772], ["As", 0.125, 0.375, 0.231], ["As", 0.375, 0.125, 0.231], ["As", 0.125, 0.875, 0.231], ["As", 0.375, 0.625, 0.231], ["As", 0.625, 0.375, 0.231], ["As", 0.875, 0.125, 0.231], ["As", 0.625, 0.875, 0.231], ["As", 0.875, 0.625, 0.231], ["In", 0.0, 0.25, 0.1848], ["In", 0.25, 0.0, 0.1848], ["In", 0.0, 0.75, 0.1848], ["In", 0.25, 0.5, 0.1848], ["In", 0.5, 0.25, 0.1848], ["In", 0.75, 0.0, 0.1848], ["In", 0.5, 0.75, 0.1848], ["In", 0.75, 0.5, 0.1848], ["As", 0.125, 0.125, 0.1386], ["As", 0.375, 0.375, 0.1386], ["As", 0.125, 0.625, 0.1386], ["As", 0.375, 0.875, 0.1386], ["As", 0.625, 0.125, 0.1386], ["As", 0.875, 0.375, 0.1386], ["As", 0.625, 0.625, 0.1386], ["As", 0.875, 0.875, 0.1386], ["In", 0.9971, 0.0003, 0.0904], ["In", 0.241, 0.2594, 0.094], ["In", 0.9854, 0.513, 0.0918], ["In", 0.2375, 0.7625, 0.0929], ["In", 0.4902, 0.0096, 0.0938], ["In", 0.7552, 0.249, 0.0938], ["In", 0.4932, 0.5077, 0.095], ["In", 0.7501, 0.7524, 0.0934], ["As", 0.1218, 0.3907, 0.0478], ["As", 0.355, 0.1257, 0.0496], ["As", 0.1367, 0.8958, 0.04], ["As", 0.3683, 0.6377, 0.0511], ["As", 0.6268, 0.3822, 0.0526], ["As", 0.8812, 0.134, 0.0437], ["As", 0.6248, 0.8896, 0.0499], ["As", 0.8869, 0.6566, 0.0445], ["In", 0.0325, 0.2433, 0.0007], ["In", 0.2628, 0.0185, 0.9839], ["In", 0.0874, 0.7873, 0.9741], ["In", 0.2468, 0.5205, 0.0034], ["In", 0.4761, 0.2734, 0.017], ["In", 0.7243, 0.0347, 0.0039], ["In", 0.4834, 0.7768, 0.0099], ["In", 0.7249, 0.5438, 0.0184], ["O", 0.2216, 0.3236, 0.7144], ["O", 0.0764, 0.2321, 0.8933], ["O", 0.5079, 0.2283, 0.8114], ["Si", 0.6183, 0.7148, 0.5296], ["O", 0.0698, 0.9286, 0.5204], ["Si", 0.0623, 0.2483, 0.5785], ["O", 0.6738, 0.8642, 0.7448], ["O", 0.4474, 0.6811, 0.6578], ["O", 0.3714, 0.8778, 0.9708], ["Si", 0.5372, 0.6181, 0.944], ["Si", 0.7614, 0.6654, 0.6574], ["O", 0.7432, 0.7759, 0.8122], ["O", 0.4597, 0.9594, 0.6887], ["Si", 0.4131, 0.5622, 0.6751], ["O", 0.4493, 0.5427, 0.7222], ["Si", 0.85, 0.6975, 0.8022], ["O", 0.8688, 0.197, 0.8722], ["O", 0.2847, 0.2721, 0.9124], ["O", 0.2525, 0.0367, 0.5341], ["O", 0.7776, 0.4906, 0.5608], ["O", 0.1829, 0.3106, 0.5804], ["O", 0.6798, 0.2964, 0.8502], ["O", 0.4494, 0.4372, 0.7951], ["O", 0.6227, 0.6548, 0.7679], ["O", 0.3901, 0.0926, 0.9526], ["O", 0.1539, 0.1625, 0.9644], ["O", 0.1918, 0.7368, 0.6466], ["O", 0.2805, 0.2649, 0.5048], ["O", 0.924, 0.8358, 0.4786], ["Si", 0.6797, 0.5422, 0.5879], ["Si", 0.4196, 0.0313, 0.7271], ["O", 0.5905, 0.8424, 0.5398], ["O", 0.7435, 0.7627, 0.9444], ["O", 0.9129, 0.7388, 0.7628], ["O", 0.586, 0.4539, 0.5783], ["Si", 0.7537, 0.9232, 0.7123], ["Si", 0.3405, 0.2663, 0.707], ["O", 0.9021, 0.8119, 0.5608], ["O", 0.0361, 0.7244, 0.9148], ["O", 0.5205, 0.0685, 0.756], ["Ta", 0.1801, 0.6552, 0.6973], ["O", 0.4156, 0.443, 0.5267], ["O", 0.7454, 0.1384, 0.6392], ["Si", 0.9948, 0.1604, 0.8641], ["O", 0.6799, 0.948, 0.6711], ["O", 0.1974, 0.658, 0.9655], ["Si", 0.6335, 0.1828, 0.5068], ["O", 0.4935, 0.278, 0.9497], ["O", 0.2382, 0.4706, 0.9327], ["O", 0.018, 0.5525, 0.9604], ["O", 0.4435, 0.3286, 0.7287], ["O", 0.0716, 0.124, 0.562], ["O", 0.1058, 0.6896, 0.4833], ["O", 0.9445, 0.7128, 0.8366], ["O", 0.5731, 0.1088, 0.9066], ["Ta", 0.3783, 0.8042, 0.7689], ["O", 0.3173, 0.7833, 0.9], ["O", 0.0181, 0.3779, 0.6837], ["Ta", 0.5443, 0.3686, 0.8351], ["Si", 0.9478, 0.3566, 0.6429], ["O", 0.9912, 0.3223, 0.5478], ["Si", 0.5731, 0.1203, 0.7967], ["Si", 0.9021, 0.8417, 0.6086], ["O", 0.7915, 0.5385, 0.9583], ["O", 0.8358, 0.6364, 0.6968], ["O", 0.2401, 0.8929, 0.5934], ["Si", 0.9134, 0.7345, 0.7145], ["O", 0.4298, 0.3236, 0.5894], ["O", 0.0349, 0.477, 0.8912], ["O", 0.0281, 0.8602, 0.6231], ["O", 0.6979, 0.1527, 0.7843], ["Si", 0.6757, 0.5427, 0.7856], ["O", 0.4684, 0.9266, 0.8954], ["Si", 0.1278, 0.9719, 0.8937], ["Si", 0.7706, 0.1612, 0.7436], ["O", 0.0169, 0.0329, 0.8768], ["O", 0.8766, 0.3454, 0.8152], ["O", 0.8179, 0.3347, 0.6522], ["O", 0.2184, 0.0712, 0.8948], ["O", 0.8394, 0.7374, 0.6283], ["O", 0.5953, 0.2941, 0.6447], ["Si", 0.5069, 0.3748, 0.5537], ["O", 0.5883, 0.1271, 0.9871], ["O", 0.5597, 0.2836, 0.5263], ["Ta", 0.5233, 0.8124, 0.6715], ["O", 0.4684, 0.4655, 0.6488], ["O", 0.5173, 0.655, 0.5071], ["O", 0.1875, 0.6471, 0.8694], ["Si", 0.7511, 0.6377, 0.9279], ["O", 0.6317, 0.5001, 0.8291], ["Ta", 0.0138, 0.7689, 0.5242], ["Si", 0.773, 0.8817, 0.9219], ["O", 0.8015, 0.9695, 0.9554], ["O", 0.7969, 0.0389, 0.7279], ["O", 0.1273, 0.5235, 0.7238], ["Ta", 0.2651, 0.378, 0.5382], ["Si", 0.9611, 0.2765, 0.7866], ["O", 0.4705, 0.7731, 0.7257], ["Si", 0.4106, 0.8413, 0.9254], ["Si", 0.9325, 0.7343, 0.8843], ["Si", 0.7232, 0.0122, 0.6292], ["O", 0.8597, 0.8511, 0.7006], ["O", 0.5172, 0.8162, 0.7994], ["O", 0.2619, 0.7258, 0.7366], ["O", 0.7585, 0.2169, 0.5165], ["Si", 0.1464, 0.8082, 0.609], ["O", 0.021, 0.188, 0.8168], ["O", 0.6275, 0.4489, 0.7537], ["O", 0.0505, 0.3491, 0.7626], ["O", 0.2821, 0.5544, 0.6725], ["O", 0.5211, 0.8468, 0.6164], ["O", 0.133, 0.9311, 0.9411], ["O", 0.9018, 0.4303, 0.4918], ["O", 0.3119, 0.8325, 0.5172], ["Si", 0.5738, 0.9969, 0.8802], ["O", 0.1152, 0.7438, 0.5671], ["O", 0.9713, 0.6048, 0.5329], ["O", 0.7061, 0.2302, 0.7091], ["O", 0.1694, 0.4677, 0.5137], ["O", 0.6579, 0.7355, 0.6737], ["O", 0.588, 0.6223, 0.9898], ["O", 0.346, 0.9482, 0.7566], ["O", 0.6393, 0.6604, 0.5743], ["O", 0.7285, 0.6988, 0.5046], ["Si", 0.3078, 0.9248, 0.5519], ["O", 0.4272, 0.9682, 0.5647], ["Si", 0.7153, 0.2527, 0.6609], ["O", 0.8047, 0.5737, 0.7933], ["Si", 0.1852, 0.1877, 0.9163], ["O", 0.3588, 0.3865, 0.9906], ["Si", 0.4704, 0.3373, 0.6371], ["O", 0.9555, 0.4549, 0.6088], ["O", 0.0042, 0.2486, 0.6223], ["Si", 0.6366, 0.7819, 0.7815], ["O", 0.497, 0.7462, 0.9409], ["O", 0.8363, 0.954, 0.6166], ["O", 0.9395, 0.3324, 0.9605], ["O", 0.3746, 0.2706, 0.6595], ["O", 0.6332, 0.6017, 0.9108], ["O", 0.8877, 0.2155, 0.7527], ["O", 0.1545, 0.8717, 0.8631], ["O", 0.6172, 0.1809, 0.4572], ["O", 0.1036, 0.1084, 0.4819], ["O", 0.6338, 0.0063, 0.5939], ["Ta", 0.3782, 0.3854, 0.9318], ["Si", 0.5087, 0.1426, 0.9474], ["O", 0.3422, 0.1374, 0.719], ["O", 0.0369, 0.7192, 0.7004], ["O", 0.5735, 0.0298, 0.8331], ["O", 0.8237, 0.4031, 0.8902], ["Si", 0.124, 0.0505, 0.5262], ["Si", 0.2388, 0.7678, 0.861], ["Ta", 0.9237, 0.4666, 0.5502], ["Si", 0.4915, 0.44, 0.7487], ["Ta", 0.9208, 0.4563, 0.9312], ["Si", 0.5453, 0.9201, 0.5757], ["O", 0.301, 0.7697, 0.8183], ["O", 0.46, 0.3841, 0.8804], ["O", 0.8511, 0.6311, 0.8962], ["O", 0.6773, 0.9208, 0.8915], ["Si", 0.8096, 0.3104, 0.8561], ["O", 0.4421, 0.5328, 0.9378], ["O", 0.7186, 0.5556, 0.6345], ["O", 0.5839, 0.0634, 0.5186], ["Si", 0.1062, 0.3925, 0.7206], ["Ta", 0.1325, 0.5762, 0.9174], ["O", 0.8771, 0.8506, 0.8936]]}, "structure_after_r2scan": {"lattice_angstrom": [[12.219, 0.0, 0.0], [0.0, 12.219, 0.0], [0.0, 0.0, 33.057]], "sites_fractional": [["In", 0.9944, 0.958, 0.4551], ["In", 0.2064, 0.1996, 0.451], ["In", 0.0215, 0.5168, 0.4628], ["In", 0.2522, 0.7448, 0.4655], ["In", 0.5243, 0.02, 0.4593], ["In", 0.7973, 0.2797, 0.4659], ["In", 0.5411, 0.5406, 0.4614], ["In", 0.7748, 0.7531, 0.4496], ["As", 0.1234, 0.3735, 0.4154], ["As", 0.3726, 0.1154, 0.4142], ["As", 0.142, 0.865, 0.4112], ["As", 0.3777, 0.6237, 0.4182], ["As", 0.6446, 0.3889, 0.4201], ["As", 0.8811, 0.12, 0.4196], ["As", 0.6291, 0.8777, 0.4148], ["As", 0.8901, 0.6153, 0.4097], ["In", 0.9969, 0.2477, 0.3696], ["In", 0.251, 0.9999, 0.3666], ["In", 0.0053, 0.7518, 0.3675], ["In", 0.2529, 0.4991, 0.3696], ["In", 0.509, 0.256, 0.3764], ["In", 0.7524, 0.0074, 0.3697], ["In", 0.4977, 0.7499, 0.37], ["In", 0.7522, 0.5027, 0.3675], ["As", 0.125, 0.125, 0.3234], ["As", 0.375, 0.375, 0.3234], ["As", 0.125, 0.625, 0.3234], ["As", 0.375, 0.875, 0.3234], ["As", 0.625, 0.125, 0.3234], ["As", 0.875, 0.375, 0.3234], ["As", 0.625, 0.625, 0.3234], ["As", 0.875, 0.875, 0.3234], ["In", 0.0, 0.0, 0.2772], ["In", 0.25, 0.25, 0.2772], ["In", 0.0, 0.5, 0.2772], ["In", 0.25, 0.75, 0.2772], ["In", 0.5, 0.0, 0.2772], ["In", 0.75, 0.25, 0.2772], ["In", 0.5, 0.5, 0.2772], ["In", 0.75, 0.75, 0.2772], ["As", 0.125, 0.375, 0.231], ["As", 0.375, 0.125, 0.231], ["As", 0.125, 0.875, 0.231], ["As", 0.375, 0.625, 0.231], ["As", 0.625, 0.375, 0.231], ["As", 0.875, 0.125, 0.231], ["As", 0.625, 0.875, 0.231], ["As", 0.875, 0.625, 0.231], ["In", 0.0, 0.25, 0.1848], ["In", 0.25, 0.0, 0.1848], ["In", 0.0, 0.75, 0.1848], ["In", 0.25, 0.5, 0.1848], ["In", 0.5, 0.25, 0.1848], ["In", 0.75, 0.0, 0.1848], ["In", 0.5, 0.75, 0.1848], ["In", 0.75, 0.5, 0.1848], ["As", 0.125, 0.125, 0.1386], ["As", 0.375, 0.375, 0.1386], ["As", 0.125, 0.625, 0.1386], ["As", 0.375, 0.875, 0.1386], ["As", 0.625, 0.125, 0.1386], ["As", 0.875, 0.375, 0.1386], ["As", 0.625, 0.625, 0.1386], ["As", 0.875, 0.875, 0.1386], ["In", 0.0015, 0.9948, 0.0903], ["In", 0.2452, 0.254, 0.0931], ["In", 0.9886, 0.5096, 0.0903], ["In", 0.242, 0.7573, 0.0922], ["In", 0.4942, 0.0046, 0.093], ["In", 0.7587, 0.2441, 0.0934], ["In", 0.4984, 0.5014, 0.0946], ["In", 0.7548, 0.7483, 0.092], ["As", 0.1203, 0.379, 0.0463], ["As", 0.3559, 0.1161, 0.0487], ["As", 0.1345, 0.883, 0.0392], ["As", 0.3676, 0.625, 0.0503], ["As", 0.6276, 0.3727, 0.0514], ["As", 0.8798, 0.1222, 0.0432], ["As", 0.6234, 0.8786, 0.0481], ["As", 0.8893, 0.6512, 0.041], ["In", 0.0328, 0.2267, 0.0003], ["In", 0.2633, 0.9981, 0.9842], ["In", 0.079, 0.7653, 0.9744], ["In", 0.2486, 0.5042, 0.0019], ["In", 0.4795, 0.2602, 0.015], ["In", 0.7281, 0.0182, 0.0015], ["In", 0.485, 0.7591, 0.0083], ["In", 0.7265, 0.5329, 0.0169], ["O", 0.2262, 0.2838, 0.7124], ["O", 0.0724, 0.2055, 0.8945], ["O", 0.509, 0.1946, 0.8089], ["Si", 0.6003, 0.6801, 0.5272], ["O", 0.0742, 0.8978, 0.5145], ["Si", 0.0454, 0.1998, 0.5777], ["O", 0.6684, 0.8227, 0.7408], ["O", 0.4505, 0.6405, 0.6558], ["O", 0.3659, 0.8549, 0.9695], ["Si", 0.5331, 0.598, 0.9421], ["Si", 0.7636, 0.6299, 0.6537], ["O", 0.742, 0.7394, 0.8085], ["O", 0.4633, 0.9199, 0.6877], ["Si", 0.4141, 0.5204, 0.6714], ["O", 0.4529, 0.498, 0.7179], ["Si", 0.849, 0.66, 0.8003], ["O", 0.867, 0.1677, 0.8704], ["O", 0.2809, 0.2492, 0.9122], ["O", 0.2524, 0.0108, 0.5353], ["O", 0.7919, 0.4494, 0.5591], ["O", 0.1677, 0.2595, 0.5823], ["O", 0.6789, 0.2667, 0.8477], ["O", 0.4471, 0.402, 0.7924], ["O", 0.6227, 0.615, 0.7646], ["O", 0.3919, 0.0711, 0.9534], ["O", 0.1538, 0.1406, 0.9651], ["O", 0.1917, 0.6966, 0.643], ["O", 0.2544, 0.2756, 0.5032], ["O", 0.9119, 0.8146, 0.4788], ["Si", 0.6906, 0.5099, 0.5814], ["Si", 0.4225, 0.9921, 0.7259], ["O", 0.5815, 0.809, 0.5377], ["O", 0.7435, 0.7357, 0.9439], ["O", 0.9138, 0.6925, 0.7602], ["O", 0.5839, 0.4393, 0.571], ["Si", 0.754, 0.8829, 0.7106], ["Si", 0.3446, 0.2256, 0.7046], ["O", 0.9013, 0.7944, 0.5596], ["O", 0.0272, 0.7, 0.9137], ["O", 0.522, 0.031, 0.755], ["Ta", 0.1811, 0.6162, 0.6946], ["O", 0.369, 0.4216, 0.552], ["O", 0.7406, 0.1072, 0.6373], ["Si", 0.9943, 0.133, 0.8645], ["O", 0.6822, 0.9135, 0.6696], ["O", 0.1882, 0.6363, 0.9649], ["Si", 0.597, 0.1959, 0.5016], ["O", 0.4912, 0.259, 0.9482], ["O", 0.2344, 0.4502, 0.931], ["O", 0.0103, 0.5251, 0.9592], ["O", 0.4469, 0.2857, 0.7274], ["O", 0.0589, 0.0765, 0.5614], ["O", 0.1033, 0.6671, 0.4799], ["O", 0.9414, 0.6833, 0.8348], ["O", 0.5684, 0.0864, 0.905], ["Ta", 0.3754, 0.7651, 0.7677], ["O", 0.3151, 0.754, 0.8988], ["O", 0.0277, 0.337, 0.6803], ["Ta", 0.5408, 0.3356, 0.8334], ["Si", 0.9501, 0.318, 0.6414], ["O", 0.9768, 0.2735, 0.5458], ["Si", 0.5738, 0.085, 0.7957], ["Si", 0.9032, 0.8136, 0.608], ["O", 0.7846, 0.5118, 0.956], ["O", 0.8377, 0.5957, 0.6925], ["O", 0.2371, 0.8592, 0.5921], ["Si", 0.9139, 0.6923, 0.712], ["O", 0.474, 0.2662, 0.5894], ["O", 0.0301, 0.4516, 0.8902], ["O", 0.0293, 0.8264, 0.6228], ["O", 0.7007, 0.112, 0.7847], ["Si", 0.6745, 0.5049, 0.7843], ["O", 0.4585, 0.9053, 0.894], ["Si", 0.126, 0.9462, 0.8937], ["Si", 0.7782, 0.1164, 0.7452], ["O", 0.015, 0.0056, 0.8768], ["O", 0.8762, 0.3108, 0.812], ["O", 0.8219, 0.3034, 0.6537], ["O", 0.2162, 0.0462, 0.8957], ["O", 0.8405, 0.7067, 0.6257], ["O", 0.6044, 0.2682, 0.6528], ["Si", 0.4886, 0.3599, 0.5552], ["O", 0.5926, 0.1119, 0.985], ["O", 0.5168, 0.3036, 0.5122], ["Ta", 0.5245, 0.7713, 0.6712], ["O", 0.4652, 0.4261, 0.6431], ["O", 0.4945, 0.6065, 0.5161], ["O", 0.1791, 0.6234, 0.8682], ["Si", 0.7465, 0.6121, 0.9258], ["O", 0.6259, 0.4685, 0.8277], ["Ta", 0.0045, 0.7361, 0.5224], ["Si", 0.7698, 0.8554, 0.9214], ["O", 0.8043, 0.9422, 0.9547], ["O", 0.7998, 0.9936, 0.7294], ["O", 0.131, 0.4842, 0.7214], ["Ta", 0.2271, 0.3603, 0.5456], ["Si", 0.9655, 0.2403, 0.7858], ["O", 0.4674, 0.7316, 0.7241], ["Si", 0.4048, 0.8179, 0.9242], ["Si", 0.9258, 0.7083, 0.8822], ["Si", 0.7239, 0.9797, 0.6282], ["O", 0.8591, 0.8093, 0.6992], ["O", 0.5161, 0.7759, 0.797], ["O", 0.2603, 0.6877, 0.7343], ["O", 0.7186, 0.2284, 0.5165], ["Si", 0.1444, 0.7725, 0.607], ["O", 0.0285, 0.1609, 0.8181], ["O", 0.6284, 0.4077, 0.7532], ["O", 0.0521, 0.3112, 0.7597], ["O", 0.2828, 0.5157, 0.6692], ["O", 0.5211, 0.8047, 0.6156], ["O", 0.1287, 0.9042, 0.9406], ["O", 0.9086, 0.3988, 0.4893], ["O", 0.3157, 0.8092, 0.5166], ["Si", 0.5674, 0.9717, 0.8804], ["O", 0.1079, 0.7111, 0.5648], ["O", 0.947, 0.5884, 0.5253], ["O", 0.72, 0.1882, 0.7105], ["O", 0.1119, 0.4512, 0.5303], ["O", 0.6606, 0.6982, 0.6715], ["O", 0.584, 0.6017, 0.9879], ["O", 0.3474, 0.9089, 0.7548], ["O", 0.6714, 0.6325, 0.5648], ["O", 0.6721, 0.6616, 0.4854], ["Si", 0.308, 0.8978, 0.5524], ["O", 0.4275, 0.9375, 0.5668], ["Si", 0.723, 0.2183, 0.6631], ["O", 0.8029, 0.5356, 0.7929], ["Si", 0.1831, 0.1631, 0.9168], ["O", 0.3585, 0.3698, 0.9887], ["Si", 0.4828, 0.2957, 0.637], ["O", 0.9671, 0.4127, 0.6063], ["O", 0.9885, 0.2018, 0.6214], ["Si", 0.6344, 0.7419, 0.7784], ["O", 0.4958, 0.7271, 0.9392], ["O", 0.8408, 0.9265, 0.6178], ["O", 0.9339, 0.3051, 0.959], ["O", 0.3816, 0.2311, 0.6575], ["O", 0.628, 0.5802, 0.9085], ["O", 0.897, 0.1657, 0.7546], ["O", 0.1548, 0.8485, 0.8621], ["O", 0.6026, 0.1763, 0.452], ["O", 0.1054, 0.0861, 0.4824], ["O", 0.6379, 0.9647, 0.5917], ["Ta", 0.374, 0.3653, 0.9298], ["Si", 0.5088, 0.1237, 0.9465], ["O", 0.3446, 0.0966, 0.7165], ["O", 0.0372, 0.6787, 0.6972], ["O", 0.5706, 0.9968, 0.8326], ["O", 0.8234, 0.3751, 0.8869], ["Si", 0.1246, 0.0182, 0.5248], ["Si", 0.2349, 0.7416, 0.8602], ["Ta", 0.941, 0.4305, 0.5469], ["Si", 0.4929, 0.3988, 0.7464], ["Ta", 0.9144, 0.4287, 0.9296], ["Si", 0.5426, 0.8818, 0.5767], ["O", 0.2976, 0.7397, 0.8174], ["O", 0.4556, 0.3561, 0.8786], ["O", 0.8441, 0.6049, 0.8934], ["O", 0.6678, 0.8944, 0.8941], ["Si", 0.8089, 0.2805, 0.8534], ["O", 0.437, 0.5142, 0.9349], ["O", 0.7196, 0.5244, 0.629], ["O", 0.5443, 0.0808, 0.5167], ["Si", 0.111, 0.3529, 0.7183], ["Ta", 0.1247, 0.5529, 0.9164], ["O", 0.8674, 0.8241, 0.8901]]}, "definitions": "The barrier for holes is the channel's valence edge less the insulator's, and that for electrons is the insulator's conduction edge less the channel's. By our own rule, the glass's valence edge passes over one filled level for every 20 anions, which in oxides usually puts it 0.2 to 0.7 eV under the highest, and with nitrogen can put it further. Its conduction edge passes over up to as many empty levels that are spread over fewer than ten atoms.", "run_times": ["r²SCAN and HSE06 on the channel's crystal in our DFT code (8 atoms): 52 s on 16 vCPUs (AMD EPYC).", "melt, quench and vibrations of the glass with PET-MAD, 6 runs (124 atoms): 1,035 to 2,204 s each on 4 vCPUs (AMD EPYC, Intel Xeon).", "r²SCAN relaxation of the glass in our DFT code, 6 runs (124 atoms): 179 to 843 s each on 16 vCPUs (AMD EPYC).", "levels of the glass in our DFT code, once with HSE06 and twice with dielectric-dependent PBE0, 6 runs (124 atoms): 319 to 1,192 s each on 16 vCPUs (AMD EPYC, Intel Xeon).", "melt and quench of the insulator on the channel with PET-MAD, 10 runs (255 atoms): 1,071 to 1,576 s each on 16 vCPUs (AMD EPYC).", "r²SCAN relaxation of the stack in our DFT code, 10 runs (255 atoms): 406 to 662 s each on 16 vCPUs (AMD EPYC, Intel Xeon)."]}